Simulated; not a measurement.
{"material": "amorphous Ge₄₀Te₃₆Se₂₄", "nominal_atomic_percent": {"Ge": 40.0, "Se": 24.0, "Te": 36.0}, "how_its_cells_were_made": "A learned potential (a NEP) cooled 6 melts of about 100 atoms (starting temperature 1200 K) at 0.7 K/ps, under 0.3 GPa, and another, PET-MAD, annealed them. VASP, in r²SCAN+rVV10 without spin, then relaxed each glass's atoms and volume at 0 K. The melts were cooled under a load, which was chosen to bring six trial glasses near their measured densities. So fast a quench leaves more disorder than a real glass has, and the composition may really crystallise or unmix.", "cell": "Number 2 of 6. One cell's values scatter about the glass's.", "atoms_in_the_cell": {"Ge": 40, "Se": 24, "Te": 36}, "structure": {"method": "A learned potential's quench, last relaxed in r²SCAN+rVV10 by our DFT code.", "cubic_cell_side_angstrom": 14.573, "positions_angstrom": {"Ge": [[3.24, 0.17, 3.38], [4.05, 4.58, 4.95], [10.39, 0.68, 4.31], [11.82, 4.13, 14.16], [1.69, 3.96, 7.66], [0.02, 1.93, 0.57], [14.41, 13.38, 2.23], [11.55, 4.27, 4.78], [3.49, 2.24, 2.03], [9.87, 11.64, 8.09], [7.22, 7.04, 14.21], [12.44, 7.03, 0.37], [13.05, 10.61, 11.35], [9.26, 8.69, 1.76], [4.48, 1.72, 9.58], [0.81, 9.38, 13.44], [1.06, 12.48, 8.94], [0.78, 5.84, 5.06], [9.76, 11.95, 4.13], [2.35, 1.85, 10.91], [7.78, 14.15, 7.37], [7.56, 0.57, 13.03], [5.96, 4.97, 8.04], [10.49, 0.03, 1.53], [3.43, 11.1, 3.7], [3.59, 13.81, 6.94], [2.8, 8.43, 1.68], [2.01, 13.14, 13.04], [9.84, 1.54, 12.79], [11.76, 8.28, 5.53], [3.74, 8.02, 5.53], [10.31, 9.33, 9.05], [2.9, 9.52, 9.05], [4.24, 1.9, 14.26], [3.39, 11.45, 6.17], [9.47, 4.78, 7.83], [3.68, 8.02, 12.43], [5.65, 4.41, 12.09], [9.51, 12.11, 13.62], [6.67, 7.55, 10.58]], "Se": [[2.67, 6.27, 3.62], [8.03, 6.18, 12.05], [13.59, 7.11, 4.22], [1.51, 14.57, 7.84], [11.63, 9.0, 1.4], [4.52, 0.71, 5.34], [0.84, 0.13, 11.49], [9.89, 2.92, 0.21], [4.05, 3.26, 7.64], [1.46, 14.57, 0.59], [5.22, 14.13, 8.7], [7.65, 11.64, 7.37], [9.36, 2.9, 4.24], [5.66, 9.37, 11.69], [1.22, 13.92, 4.28], [11.05, 12.21, 2.17], [2.87, 11.78, 10.24], [4.82, 9.94, 7.3], [3.08, 9.97, 13.95], [5.63, 6.35, 5.9], [6.49, 2.49, 10.5], [12.51, 5.03, 1.69], [11.41, 6.16, 12.99], [4.78, 6.28, 9.82]], "Te": [[11.58, 0.61, 6.85], [1.42, 3.8, 1.78], [11.44, 14.12, 13.49], [13.76, 11.4, 13.75], [8.05, 13.92, 4.45], [7.98, 12.9, 11.41], [10.56, 2.81, 10.76], [0.8, 3.2, 5.32], [13.46, 2.58, 12.88], [4.71, 6.42, 14.44], [6.65, 2.88, 14.33], [0.52, 3.43, 9.87], [7.7, 9.59, 14.39], [2.88, 3.6, 12.77], [5.06, 9.1, 3.25], [9.87, 6.28, 5.51], [10.62, 9.68, 11.62], [0.23, 8.72, 10.95], [4.52, 12.85, 2.14], [8.66, 9.61, 4.16], [9.92, 13.93, 9.53], [12.4, 8.07, 8.2], [1.54, 6.56, 7.47], [0.48, 7.21, 0.27], [7.77, 13.6, 0.55], [8.52, 6.2, 1.73], [4.54, 14.37, 12.81], [11.56, 12.02, 6.07], [11.83, 3.42, 7.39], [8.02, 8.1, 8.45], [7.86, 3.15, 6.39], [1.15, 10.2, 2.94], [12.96, 1.22, 2.46], [13.09, 12.6, 9.65], [5.53, 3.55, 2.97], [1.06, 10.59, 7.05]]}}, "density": {"method": "The volume that VASP's r²SCAN+rVV10 gave after the learned potential's quench.", "known_error": "It was about 4% under the measured density in 32 chalcogenide glasses and films.", "g_per_cm3": 5.04}, "thermal_conductivity": {"method": "Calculated by the harmonic theory of Allen and Feldman, in r²SCAN+rVV10 without spin, by our plane-wave PAW DFT code. That relaxed the cell's atoms again at its volume, to 0.003 eV/Å, and found its force constants by perturbation theory, at 300 eV and Γ. They were interpolated to 4×4×4 wavevectors. The long-ranged forces of the Born charges are left out in this cell, where the filled and empty levels at that k-point, which may be a defect's, lie within 0.5 eV, and the levels there are smeared by 0.05 eV. A mode's diffusivity sums its couplings to the others by the heat flux, and we gave that sum's delta function a Gaussian's standard deviation of 0.35 meV, which is four spacings of the lower half of the modes. The modes have Bose–Einstein statistics, and the structure is frozen at every temperature. Anharmonicity, the long free paths of sound waves, any electrons' heat and a film's interfaces are left out.", "known_error": "It usually reads low, and it failed its check on changes. For about 35 chalcogenide glasses and films at room temperature, it gave a median of about 0.75 of the measured value, and 0.6 to 1.15 for eight in ten. Most bulk selenides read about 0.7, as did Ge₂Sb₂Te₅, the best-measured film, while one laboratory's films and two Te-rich glasses mostly read high. It followed the changes among bulk Ge–Ga–Se glasses, but among like tellurides it did worse than assuming none. Other temperatures are unchecked, and many such glasses soften or crystallise below 600 K.", "at_300_k_w_per_m_k": 0.15, "along_x_y_and_z_at_300_k_w_per_m_k": [0.137, 0.155, 0.159], "by_temperature_w_per_m_k": {"100 K": 0.139, "150 K": 0.146, "200 K": 0.148, "250 K": 0.15, "300 K": 0.15, "400 K": 0.151, "500 K": 0.152, "600 K": 0.152}, "notes_on_the_results": {"cautions": ["Its response to a field was very uneven, or off by over 10% by the program's estimate, so it was run again without the field."]}}, "run_times": ["r²SCAN+rVV10 relaxation, perturbation theory with a field and Allen–Feldman sums in our DFT code (100 atoms): 1,055 s on 16 vCPUs (AMD EPYC).", "r²SCAN+rVV10 relaxation, perturbation theory and Allen–Feldman sums in our DFT code (100 atoms): 1,079 s on 16 vCPUs (AMD EPYC)."]}